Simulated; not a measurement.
{"material": "amorphous Ti₈₈Al₁₂ oxide", "nominal_atomic_percent": {"Al": 4.08, "O": 65.99, "Ti": 29.93}, "how_its_cells_were_made": "The learned potential PET-MAD-S 1.6 cooled 6 melts of about 100 atoms (starting temperature 2800 to 3300 K) at 61 to 72 K/ps, with its pressure corrected to DFT's, to 45% of their starting temperature, and then to 300 K in a few ps. VASP, in r²SCAN+rVV10 without spin, then relaxed each glass's atoms and volume at 0 K. Springs kept the hot anions from pairing. So fast a quench leaves more disorder than a real glass has, and the composition may really crystallise or unmix.", "cell": "Number 6 of 6. One cell's values scatter about the glass's.", "atoms_in_the_cell": {"Al": 4, "O": 66, "Ti": 30}, "structure": {"method": "A learned potential's quench, last relaxed in r²SCAN+rVV10 by our DFT code.", "cubic_cell_side_angstrom": 10.396, "positions_angstrom": {"Al": [[2.92, 3.82, 9.57], [10.21, 6.64, 8.81], [5.59, 5.95, 8.62], [6.86, 6.77, 0.66]], "O": [[6.77, 3.29, 0.01], [4.06, 6.86, 8.36], [7.08, 4.52, 8.31], [2.61, 5.5, 10.16], [8.25, 5.84, 10.34], [4.77, 4.22, 4.59], [10.01, 4.88, 8.6], [5.71, 10.21, 2.47], [9.09, 7.98, 8.9], [3.95, 3.21, 0.61], [4.87, 6.96, 4.77], [6.53, 7.45, 9.37], [2.05, 3.75, 7.98], [9.04, 6.28, 6.52], [0.1, 1.41, 1.79], [1.16, 2.62, 6.0], [7.14, 7.9, 4.15], [9.43, 6.17, 3.58], [5.53, 5.63, 0.03], [10.19, 8.37, 4.72], [0.52, 7.2, 0.03], [4.23, 5.36, 2.31], [10.22, 3.8, 3.48], [1.09, 5.27, 5.54], [7.95, 10.18, 9.18], [2.77, 0.19, 6.58], [7.7, 8.51, 6.43], [1.26, 4.99, 1.88], [1.93, 6.82, 3.19], [3.86, 1.39, 4.1], [3.17, 1.42, 9.01], [9.18, 3.9, 1.22], [4.51, 4.24, 8.58], [5.44, 2.6, 2.52], [9.61, 1.43, 4.59], [4.93, 9.78, 10.25], [5.0, 9.55, 5.19], [7.27, 5.33, 4.67], [1.41, 0.02, 3.97], [6.84, 5.34, 2.16], [0.22, 8.99, 2.17], [1.29, 7.19, 7.93], [7.81, 2.97, 3.5], [8.87, 2.24, 9.29], [0.09, 9.62, 7.17], [7.63, 1.15, 1.21], [2.18, 2.84, 2.75], [3.3, 9.07, 3.1], [9.09, 3.69, 6.28], [1.46, 2.87, 0.06], [5.55, 9.15, 7.62], [0.18, 10.13, 10.04], [8.13, 8.12, 1.24], [2.89, 0.57, 1.15], [2.77, 9.17, 8.7], [4.26, 2.38, 6.66], [5.83, 1.43, 8.68], [3.15, 7.78, 0.75], [6.25, 6.38, 6.94], [5.68, 7.8, 1.74], [8.27, 10.2, 3.14], [2.32, 8.45, 5.41], [8.5, 1.04, 6.97], [0.84, 1.42, 8.34], [6.58, 3.25, 6.23], [6.59, 1.28, 4.77]], "Ti": [[0.7, 5.41, 3.75], [2.34, 2.0, 7.19], [4.33, 9.08, 1.55], [7.38, 1.47, 9.9], [7.62, 5.05, 6.49], [1.71, 8.92, 7.07], [8.26, 2.09, 5.55], [1.38, 8.54, 3.65], [8.77, 7.43, 5.11], [8.44, 4.53, 2.94], [7.1, 8.9, 2.62], [0.52, 4.14, 6.81], [9.67, 0.47, 8.25], [9.89, 8.57, 0.49], [0.5, 3.22, 1.73], [7.42, 8.61, 8.33], [5.52, 5.66, 3.8], [10.14, 0.39, 3.24], [4.43, 10.25, 8.66], [1.64, 1.04, 10.14], [2.75, 6.07, 1.58], [8.55, 4.25, 9.73], [3.53, 1.99, 2.18], [5.65, 3.07, 7.89], [5.5, 4.13, 1.04], [5.12, 2.52, 5.01], [2.7, 7.25, 9.29], [3.37, 10.1, 4.79], [5.88, 8.12, 5.88], [6.86, 1.39, 2.85]]}}, "density": {"method": "The volume that VASP's r²SCAN+rVV10 gave after the learned potential's quench.", "known_error": "It was 4% from the measured density (root mean square) in 45 oxide glasses and dense films.", "g_per_cm3": 3.84}, "thermal_conductivity": {"method": "Calculated by the harmonic theory of Allen and Feldman, in r²SCAN+rVV10 without spin, by our plane-wave PAW DFT code. That relaxed the cell's atoms again at its volume, to 0.003 eV/Å, and found its force constants by perturbation theory, at 500 eV and Γ. They were interpolated to 4×4×4 wavevectors, with the long-ranged forces of the Born charges. A mode's diffusivity sums its couplings to the others by the heat flux, and we gave that sum's delta function a Gaussian's standard deviation of 1.3 meV, which is four spacings of the lower half of the modes. The modes have Bose–Einstein statistics, and the structure is frozen at every temperature. Anharmonicity, the long free paths of sound waves, any electrons' heat and a film's interfaces are left out.", "known_error": "It usually reads low, and it failed its check on films. For about 55 bulk oxide glasses at room temperature, it gave a median 0.8 of the measured value, and 0.65 to 1.1 for eight in ten. About a quarter of those were measured as diffusivities, which we multiplied by our own heat capacities. For 19 oxide and nitride films the median was 0.8 too, but that range was 0.5 to 1.6, and it predicted the changes between one laboratory's films no better than assuming none. In–Zn and In–Ga–Zn oxides read 0.45 to 0.75, and no oxide of Hf or Zr could be checked. Other temperatures are nearly unchecked, and the cold values can be much lower still, as Si₃N₄'s was at 100 K.", "cautions": ["Some of these results are doubtful; see the notes after them."], "at_300_k_w_per_m_k": 1.27, "along_x_y_and_z_at_300_k_w_per_m_k": [1.23, 1.28, 1.32], "by_temperature_w_per_m_k": {"100 K": 0.559, "150 K": 0.831, "200 K": 1.03, "250 K": 1.17, "300 K": 1.27, "400 K": 1.4, "500 K": 1.48, "600 K": 1.52}, "notes_on_the_results": {"cautions": ["In this cell, some interpolated modes away from Γ are imaginary, and are left out."]}}, "dielectric_response": {"method": "Perturbation theory in r²SCAN+rVV10 by our DFT code, on a shifted 2×2×2 mesh, with the ions' part from the harmonic modes at Γ. One soft mode can dominate that part in a cell.", "known_error": "These weren't themselves checked against measurements. In 356 oxide cells both constants were a median 2% above those of a method in VASP, whose static constant erred by about 25% against measured oxides. That one was 1.6 to 1.8 times too high for five of nine films with much La or Zr, and only 0.4 to 0.6 of the four highest measured constants, those of Nb₂O₅, SrTa₂O₆, LaLuO₃ and a bismuth borate.", "electronic_dielectric_constant": 5.25, "static_dielectric_constant": 36.6, "mean_born_charges_e": {"Al": 3.54, "O": -2.58, "Ti": 5.21}}, "run_times": ["r²SCAN+rVV10 relaxation, perturbation theory with a field and Allen–Feldman sums in our DFT code (100 atoms): 506 s on 16 vCPUs (AMD EPYC)."]}